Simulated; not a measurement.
{"formula": "SrGe(PO4)2", "space_group": "C2/m", "property": "electronic permittivity and Born charges", "method": {"name": "HSE06 perturbation theory, with the ions held, on the structure from r²SCAN", "program": "dft", "known_error": "In our tests of HSE06 on 19 crystals without moments, the electronic permittivity was typically 2% from the measured one, and at worst 35% too low."}, "notes": ["The indices and the reflectance, at normal incidence, hold well below the gap and above the vibrations, and the polarisability is by Clausius and Mossotti's relation. A single permittivity is a mean over directions, and the single index and the reflectance follow from the mean electronic permittivity. The principal indices are listed lowest first, and the birefringence is their spread.", "Tensors have x along a and y in the plane of a and b, and a Born tensor is that of the atom at its site's listed position, with a row for each direction of the field. An element's sites are numbered in the structure's order.", "The structure's stability wasn't tested in HSE06.", "The remaining notes are on the crystal's structure and ground state.", "A measured crystal that otherwise matches it is reported with a distortion to a lower symmetry, which the calculated one lacks.", "The gap in r²SCAN is typically 20 to 30% too narrow, by our tests."], "structure": {"cell": {"a": 7.851, "b": 5.091, "c": 7.35, "beta": 94.3}, "sites": [["Sr", "2a", 0, 0, 0], ["Ge", "2c", 0, 0, 0.5], ["P", "4i", 0.368, 0, 0.7067], ["O", "4i", 0.2318, 0, 0.5476], ["O", "4i", 0.3088, 0, 0.8971], ["O", "8j", 0.0183, 0.252, 0.3131]], "relaxed_in": "r²SCAN", "starting_structure": "a calculated one from the Materials Project"}, "values": {"electronic_permittivity": 2.73, "refractive_index": 1.65, "principal_refractive_indices": [1.637, 1.658, 1.66], "birefringence": 0.022, "reflectance_below_the_gap": 0.06, "electronic_polarisability_Å3_per_formula_unit": 12.8, "electronic_permittivity_tensor": [[2.69, 0, -0.03], [0, 2.75, 0], [-0.03, 0, 2.74]], "born_charges_e": [{"site": "Sr", "mean": 2.59, "tensor": [[2.39, 0, 0.03], [0, 2.42, 0], [-0.23, 0, 2.96]]}, {"site": "Ge", "mean": 4.29, "tensor": [[4.47, 0, -0.62], [0, 4.56, 0], [0.48, 0, 3.84]]}, {"site": "P", "mean": 3.61, "tensor": [[3.54, 0, 0.45], [0, 3.88, 0], [-0.32, 0, 3.4]]}, {"site": "O1", "mean": -1.72, "tensor": [[-2.41, 0, -0.91], [0, -1.15, 0], [-0.65, 0, -1.61]]}, {"site": "O2", "mean": -1.64, "tensor": [[-1.59, 0, 0.32], [0, -1.31, 0], [0.46, 0, -2.02]]}, {"site": "O3", "mean": -1.84, "tensor": [[-1.49, -0.73, 0.22], [-0.76, -2.46, 0.35], [0.2, 0.36, -1.59]]}]}, "ground_state": {"method": "r²SCAN", "program": "dft", "energy_above_hull_meV_per_atom": 0, "magnetic_order": "none"}, "run_times": {"this_property": ["HSE06 single point (12 atoms, 18 k-points): 6 s on 16 vCPUs (Intel Xeon).", "HSE06 DFPT permittivity and Born charges with their ground state (12 atoms, 18 k-points): 88 s on 16 vCPUs (AMD EPYC).", "Together these used 25 vCPU-minutes."]}}